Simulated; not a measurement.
{"fragment": "AlCl3", "formula": "AlCl3", "covered_by": "dmap*, 4 in the cell, or 2.4 a nm²", "abbreviations": {"dmap": "1-dimethylamino-2-propoxide, C5H12NO"}, "face": "NiAl(110)", "about": "Part of a network of reactions for the thermal atomic layer deposition of NiAl on itself. The slab was cut from the crystal at rev-vdW-DF2's lattice (a = 2.881 Å), and is 6.2 Å thick, with its lowest 50% of atoms held and Al and Ni outermost. In rev-vdW-DF2 it had the lowest surface energy of 8 endings of 5 low-index faces that aren't polar, each in its smallest cell, at chemical potentials midway between those of the film's equilibria with its two neighbouring solids. In rev-vdW-DF2's tests of this slab with Cl, CO and an adatom, a finer k-mesh than the energies' moved an energy of adsorption by up to 0.02 eV (1.2%), a wider cell (where the site was the same) by 0.01 eV (1.1%), and more held layers by 0.04 eV (2.9%), where the percentages are of those energies' mean size.", "method": "Plane-wave PAW DFT in our DFT code. rev-vdW-DF2 made the structures and vibrations, from starts that learned potentials proposed, and r²SCAN+rVV10, optB88-vdW and RPBE are single points on those structures. optB88-vdW is close kin to rev-vdW-DF2, so their agreement shows little. RPBE has no dispersion, so it binds large fragments too weakly, to the slab and to each other. A star marks what is adsorbed. Energies are electronic, with no zero-point energy unless they say so. PET-MAD ran with D3 dispersion. The slab is Al56Ni56, with its lowest 56 atoms held, in a cell of 1.64 nm² by 27.5 Å, with a dipole correction. Its k-mesh is 2×2 shifted for structures and 3×3 for energies, which are extrapolated from a Gaussian smearing of 0.2 eV. Each energy had a search for lower electronic states. rev-vdW-DF2's also tested for a magnet, and the other methods have spin only where it found one. In a bond or a structure the slab's atoms are marked (s) and the layer's (l), and z is from the slab's highest atom under the layer alone. Atoms count as bonded within 1.22 times the sum of their covalent radii plus 0.1 Å, and hollows of different stacking aren't told apart. Wavenumbers are with the slab held still, so by the reduced mass the stretch of a bond to one of its atoms is too low, by up to about half where that atom is much the lighter. The layer is held still too, so the stretch of a heavy atom's bond to one of its light atoms can be several times too low. The layer's copies are spectators, and whatever the equation names is added to them. Every structure has that same count, which stay whole on the slab but are arranged anew, and its energy is taken against the layer alone, as its own search arranged it, which needn't be the lowest way. What is added can squeeze the spectators into the rest of a small cell, which can cost more than on a wide face at this coverage. Only a metal atom that is added, bare or in a complex, may bond to spectators, and not if one of its ligands is their like. Any other bond to one counts as another species, and so as another step. Whether such a layer would form, or last at a process's temperature, isn't tested here.", "the_layer_alone_in_rev-vdW-DF2": {"copies_by_their_bonds": {"N to 1 Al; O to 1 Al and 1 Ni": 2, "N to 1 Al; O to 1 Al": 1, "O to 2 Al": 1}}, "known_errors": ["Against 9 binding energies of H, O and small molecules on Ru, Rh and Ir, derived from measurements, the mean absolute error was 0.33 eV (29% of the mean size) in rev-vdW-DF2, 0.49 (43%) in r²SCAN+rVV10, 0.33 (29%) in optB88-vdW and 0.29 (25%) in RPBE. In rev-vdW-DF2, all of them were too strong. RPBE's error is mostly that of NH₃ and two alkanes, which it binds too weakly or not at all. In rev-vdW-DF2, 7 differences between them of over 0.2 eV (0.61 on average) were 25% off, and 100% had the right sign. So rev-vdW-DF2 missed our pass mark (0.2 eV and 25%, with differences under 50% off and 85% right in sign). Trends between faces are barely tested. No measured case had a halogen, a precursor or a large ligand, or was on Mo or a compound.", "In all 26 whole reactions that were checked against tabulated enthalpies (of metal halides, carbonyls and RuO₄), all four methods put the way from the gaseous precursor to the film too far uphill, by a mean 1.6 to 1.9 eV a molecule (47% to 57% of the mean size). Their spread doesn't show this error, and how it's shared among the steps is unknown.", "That check is of clean faces. Among spectators only two values were checked, water's binding among O on Ru and CO's barrier to burning among O on Rh (with 0.44 of a layer, against the measured 0.5), and the mean absolute error was 0.18 eV (20% of the mean size) in rev-vdW-DF2, 0.33 (37%) in r²SCAN+rVV10, 0.18 (21%) in optB88-vdW and 0.27 (30%) in RPBE. These are too few for a pass.", "A lower arrangement may exist. A fragment that is no step's reactant has seldom had such a start.", "Of 161 random states and tops on covered faces, a search twice as long from another seed found one lower by over 0.1 eV for 29 (18%), by 1.12 eV at most, and only a higher one for 25. It found one for 1 of the 2 that had none.", "In 14 random cases with no spin in the narrower cells, VASP's r²SCAN+rVV10 gave the saddles' heights over their two ends within 0.008 eV of this program's on average (1.0% of their mean size), and 0.04 eV at worst."], "search": "The learned potential PET-MAD relaxed 56 starts, and then 32 changes to the lowest. The starts brought the free molecule down onto the layer or into a hole in it, or took its poses from the clean face, so a lower form may lie behind a barrier. Some were set aside, as it broke up (5 starts). Another learned potential relaxed the lowest again. DFT relaxed 6 of the proposed structures. The given state is from one that was taken from the path of a step.", "reaction": "AlCl3(g) → AlCl3*", "its_energy_eV": {"covered": {"rev-vdW-DF2": -2.1, "r²SCAN+rVV10": -2.21, "optB88-vdW": -2.21, "RPBE": -1.18, "range": "1.03 eV, 54% of their mean size (0.11 eV without RPBE)", "signs": "agree"}, "clean": {"rev-vdW-DF2": -1.69, "r²SCAN+rVV10": -1.83, "optB88-vdW": -1.73, "RPBE": -0.78}}, "rise_from_the_clean_face_eV": {"rev-vdW-DF2": -0.41, "r²SCAN+rVV10": -0.38, "optB88-vdW": -0.48, "RPBE": -0.4, "range": "0.10 eV, 24% of their mean size (0.10 eV without RPBE)", "signs": "agree"}, "in_rev-vdW-DF2": {"bonded": "Al to 1 Al and 1 Ni; Cl to 1 Al (×3); Al to a spectator's O; Al to a spectator's N", "bonded_on_the_clean_face": "Al to 2 Al and 1 Ni; Cl to 1 Al (×2)", "bonds_to_the_slab_Å": {"Al1–Ni(s)": [2.48], "Al1–Al(s)": [3.0], "Cl2–Al(s)": [2.39], "Cl3–Al(s)": [2.55], "Cl4–Al(s)": [2.73]}, "own_bonds_Å": {"Al1–Cl2": 2.59, "Al1–Cl3": 2.42, "Al1–Cl4": 2.31}, "bader_charge_e": -0.27, "bader_charges_e": {"Al1": 2.24, "Cl2": -0.84, "Cl3": -0.84, "Cl4": -0.83}, "work_function_eV": {"the_layer_alone": 2.76, "with_it": 2.92}, "to_the_nearest_spectators_Å": ["Al1–O(l) 1.89", "Al1–N(l) 2.32", "Cl4–H(l) 2.59", "Cl4–H(l) 2.60"], "structure_Å": "Al1 0.00 0.00 1.85; Cl2 -2.58 0.19 2.00; Cl3 2.40 -0.14 2.04; Cl4 -0.16 -2.24 2.42; Al(s) -0.11 2.30 -0.07; Ni(s) -0.10 -0.17 -0.63; Al(s) -2.47 0.63 -0.34; Al(s) 2.20 -1.02 -0.34; Al(s) -0.13 -2.63 -0.28; O(l) -0.03 1.89 1.83; N(l) -0.01 0.39 4.14; H(l) 1.22 -4.43 2.28; H(l) -2.24 -3.74 2.85"}, "notes": ["Some of the clean face's values are from a cell of another width."], "run_times": ["a search for a fragment's layers with the learned potential PET-MAD (283 atoms): 6,608 s on 16 vCPUs (AMD EPYC).", "anneals by molecular dynamics, and relaxations with a learned potential, and not DFT (188 atoms): 114 s on one shared H100.", "relaxations with a learned potential, and not DFT, 2 runs (188 to 192 atoms): 2 s each on one shared H100.", "rev-vdW-DF2 relaxation of a slab in our DFT code, 10 runs (188 to 192 atoms): 220 to 981 s each on 16 vCPUs (AMD EPYC, Intel Xeon).", "rev-vdW-DF2 single point on a slab in our DFT code, with a search for lower electronic states, 3 runs (188 to 192 atoms): 56 to 770 s each on 16 vCPUs (AMD EPYC).", "a search for a fragment's poses with the learned potential PET-MAD (116 atoms): 1,309 s on 16 vCPUs (Intel Xeon).", "a search for a fragment's poses among spectators with the learned potential PET-MAD (192 atoms): 2,624 s on 16 vCPUs (AMD EPYC).", "r²SCAN+rVV10 single point on a slab in our DFT code, with a search for lower electronic states, 3 runs (188 to 192 atoms): 295 to 586 s each on 16 vCPUs (AMD EPYC, Intel Xeon).", "optB88-vdW single point on a slab in our DFT code, with a search for lower electronic states, 3 runs (188 to 192 atoms): 96 to 265 s each on 16 vCPUs (AMD EPYC, Intel Xeon).", "RPBE single point on a slab in our DFT code, with a search for lower electronic states, 3 runs (188 to 192 atoms): 74 to 222 s each on 16 vCPUs (AMD EPYC, Intel Xeon).", "rev-vdW-DF2 force constants of an adsorbate by finite differences in our DFT code (192 atoms): 1,553 s on 16 vCPUs (Intel Xeon).", "rev-vdW-DF2 relaxation with a molecule's height held in our DFT code, with the learned potential PET-MAD choosing the steps, 2 runs (192 atoms): 330 to 603 s each on 16 vCPUs (AMD EPYC, Intel Xeon).", "a run of our DFT code that needed more memory (192 atoms): 595 s on 16 vCPUs (AMD EPYC).", "rev-vdW-DF2 single point on a slab in our DFT code, with a search for lower electronic states (192 atoms): 314 s on 32 vCPUs (AMD EPYC)."]}